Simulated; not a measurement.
{"formula": "TiPtZn2", "space_group": "P2_1/m", "property": "plasma frequency and Fermi velocity", "method": {"name": "r²SCAN", "program": "The DFT code and BoltzTraP2 26.3.1", "known_error": "In our tests on 28 metals, its plasma frequencies missed the measured ones by 13% in the median and were mostly too high, most of all in the magnets Fe and FeSn, at 1.7 and 2.6 times the measured."}, "notes": ["BoltzTraP2 interpolated the bands from 497 irreducible k-points. The sums over the Fermi surface are at 300 K, without spin–orbit coupling. The plasma frequency is Drude's, unscreened. All electrons are taken to have one mean free path λ, which isn't calculated. Correlations that make electrons heavier are left out."], "caution": "The crystal's structure or ground state is in some doubt; see the notes after the results.", "structure": {"cell": {"a": 5.51, "b": 4.261, "c": 5.727, "beta": 118.28}, "sites": [["Ti", "2e", 0.1938, 0.25, 0.3966], ["Pt", "2e", 0.6578, 0.25, 0.3149], ["Zn", "2e", 0.1729, 0.25, 0.8678], ["Zn", "2e", 0.6896, 0.25, 0.8586]], "relaxed_in": "r²SCAN", "starting_structure": "a calculated one from the Alexandria database"}, "values": {"plasma_frequency_eV": 3.59, "rms_fermi_velocity_1e5_m_per_s": 4.33, "resistivity_times_mean_free_path_1e-16_ohm_m2": 18.2, "lowest_plasma_frequency_eV": 3.0, "highest_plasma_frequency_eV": 4.12, "resistivity_times_mean_free_path_along_best_axis_1e-16_ohm_m2": 15.1, "resistivity_times_mean_free_path_along_worst_axis_1e-16_ohm_m2": 25.0}, "ground_state": {"method": "r²SCAN", "program": "dft", "energy_above_hull_meV_per_atom": 22, "magnetic_order": "none"}, "notes_on_the_results": {"notes": ["The plasma frequency is 4.12 eV normal to the ab plane, 3.57 along b and 3.00 along a, with a root mean square of 3.59. On their own k-mesh, these sums have 0.39 states per eV and atom at the Fermi level.", "The resistivity times λ is 15.1 × 10⁻¹⁶ Ω m² at 2° from the normal to the ab plane, 17.0 along b and 25.0 at 2° from a, with a harmonic mean of 18.2.", "The remaining notes are on the crystal's structure and ground state.", "Another structure of this formula, one from OQMD in space group F-43m, lies 12 meV per atom below the crystal."]}, "run_times": {"this_property": ["r²SCAN single point with band energies, 3 runs (8 atoms, 360 k-points): from 8 s (bands at 180 k-points) to 13 s (bands at 497 k-points) on 16 vCPUs (AMD EPYC), summing to 33 s.", "BoltzTraP2, band interpolation and Boltzmann transport, 2 runs (8 atoms, 5 bands): 4 s (180 irreducible k-points) and 4 s (497 irreducible k-points) on 4 vCPUs (AMD EPYC).", "Together these used 9.3 vCPU-minutes."]}}